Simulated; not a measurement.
{"formula": "FeAl", "space_group": "Pm-3m", "property": "relaxed structure and ground state", "method": {"name": "optB88-vdW", "program": "VASP 6.6.1", "in_general": "The crystal is relaxed with density functional theory in VASP, a plane-wave PAW code, using optB88-vdW, a nonlocal van der Waals functional, with spin. DFT starts from a learned potential's guess (PET-MAD or PET-OMat) where that lies near the starting structure, and from the starting structure too where the guess goes far. A few collinear magnetic orders are tried wherever a moment survives, and the relaxation keeps the starting symmetry unless such an order lowers it. All this is at 0 K, for perfectly ordered crystals, without zero-point energy, spin–orbit coupling or a Hubbard U. VASP gives the energies, forces and stresses, and our own optimiser moves the atoms and the cell, with the stress corrected for the finite cutoff.", "caveats": ["This functional's exchange is a GGA's, which makes a magnetic insulator's gap far too narrow, or closes it. In our test rev-vdW-DF2 gave NiCl₂ 1.0 eV, where HSE06 gave 4.2."]}, "notes": ["This functional's exchange is a GGA's, which makes a magnetic insulator's gap far too narrow, or closes it. In our test rev-vdW-DF2 gave NiCl₂ 1.0 eV, where HSE06 gave 4.2."], "values": {"volume_Å3_per_atom": 11.77, "density_g_per_cm3": 5.84, "formation_energy_eV_per_atom": -0.338, "band_gap_eV": 0.0, "magnetic_order": "ferromagnetic", "net_spin_moment_μB_per_formula_unit": 0.66, "largest_atomic_spin_moment_μB": 0.69}, "structure": {"cell": {"a": 2.866}, "sites": [["Fe", "1a", 0, 0, 0], ["Al", "1b", 0.5, 0.5, 0.5]], "relaxed_in": "optB88-vdW", "starting_structure": "a measured one from the Crystallography Open Database", "before_relaxation": {"space_group": "Pm-3m", "cell": {"a": 2.91}, "sites": [["Fe", "1a", 0, 0, 0], ["Al", "1b", 0.5, 0.5, 0.5]]}}, "measured": ["Measured at an unlisted temperature: a = 2.910 Å (Makhlouf et al., Journal of Magnetism and Magnetic Materials 135, 257, 1994; COD 1541193). The relaxed volume is 4.5% smaller."], "notes_on_the_results": {"notes": ["Relaxed FeAl: space group Pm-3m, 2 atoms in the primitive cell, 11.77 Å³ per atom, 5.84 g/cm³", "Neighbours: Fe has 8 Al at 2.48 Å and 6 Fe at 2.87 Å. Al has 8 Fe at 2.48 Å and 6 Al at 2.87 Å.", "Formation energy: −0.338 eV per atom, from ferromagnetic bcc Fe (space group Im-3m) and fcc Al (space group Fm-3m).", "Magnetism: ferromagnetic, with a net moment of 0.66 μB per formula unit (μ₀M = 0.327 T). The moments within atomic spheres, whose radii are about 0.4 of each atom's shortest bond and so grow with it, are Fe 0.69 μB.", "This is the lowest state found from 11 collinear starts. On the structure relaxed from parallel spins, rougher runs with fewer k-points give the states these energies in meV per Fe, by the share of Fe–Fe pairs that are opposed: parallel, 0; 1/6 at 2.87 Å, +8.1; 1/3 at 2.87 Å, +21; half at 2.87 Å, +25. With each relaxed and with the full k-points, the best other state of short period (2/3 at 2.87 Å) lies 11.3 meV per Fe higher. An order that turns over less often, as with two layers up and two down, or unevenly, as with one spin in four, lies closer to parallel spins, at +6.0 meV per Fe with the full k-points, but isn't counted as the best other state. The list leaves out further states, from +28 up.", "Band gap (optB88-vdW): none, so it is a metal. The density of states at the Fermi level, averaged over about 0.1 eV, is 1.06 per eV per atom. Its spin polarisation is 74%, in favour of the minority spin."]}, "run_times": {"this_calculation": ["VASP, optB88-vdW single point, 15 runs: from 9 s (2 atoms, 13×13×13 k-mesh, light settings) to 3.5 min (8 atoms, 1,728 k-points, spin-polarised) on 16 vCPUs, summing to 14 min.", "The learned potential PET-OMat, finite-difference Hessian to precondition DFT's relaxation, 12 runs: from 7 s (2 atoms) to 9 s (4 atoms) on 4 vCPUs (AMD EPYC), summing to 1.7 min.", "VASP, optB88-vdW relaxation, 12 runs (spin-polarised): from 59 s (2 atoms, 4,394 k-points, 3 steps) to 13 min (8 atoms, 1,728 k-points, 3 steps) on 16 vCPUs, summing to 45 min.", "VASP, optB88-vdW single point with band energies (2 atoms, 6,912 k-points, bands at 176 k-points, spin-polarised): 44 s on 16 vCPUs (AMD EPYC).", "Together these used 16 vCPU-hours."]}}